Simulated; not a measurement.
{"material": "amorphous SiO₂/largely crystalline HfO₂ with an oxide layer of Al, at 10.9×10¹⁴ cations/cm²", "family": "thinner and thicker dipole layers between amorphous silica and largely crystalline hafnia", "design": {"dopant": "Al", "codopant": null, "share": 50, "cations": 12}, "added_cations_1e14_per_cm2": {"Al": 10.88}, "method": "Learned potentials made this structure. NEP89 quenched the two films, and PET-MAD relaxed them, and then, with every mass set to 25 u, melted the middle of the stack at 5000 K, held it at 3200 K for 4.5 ps, cooled it to 1400 K in 9 ps and then to 100 K, and relaxed it. r²SCAN at 500 eV (PAW, Γ point, dipole correction) then relaxed it for up to 12 steps, towards 0.12 eV/Å. Atoms tagged 0 stayed where the potentials put them, and those tagged 2 moved as one body. The undoped stacks' and crystalline oxides' values were calculated beforehand in the DFT code, with the same PAW files. A threshold shift is the vacuum step of a blank, which is the same stack with a layer of HfO₂, less this stack's. The blank's layer has as many cations as this one. What HSE06 adds to the blank is taken from a blank with eight. No cell was tested for whether bonds still join the silica to the hafnia.", "check_against_measurements": "At this dose the method failed its check. With La, Al and Y, mean shifts from the blank were 0.37 V off, where predicting no shift gives 0.29, though the three came out in the measured order. From the stack with no layer, which wasn't the check's zero, they were 0.20 V off. The measured values were interpolated or scaled from other doses, and the other elements and quantities are unchecked at this one. Measured with Al alone, in other stacks: +40 mV for each 10¹⁴/cm² (Suarez-Segovia et al., IEEE Electron Device Letters), and +0.12 V for 0.56 nm of its oxide (Zheng et al., IEEE Transactions on Electron Devices, 2022).", "limits": "There is no silicon channel, gate metal or fixed charge, and the layer was put at the interface by hand. The potentials have no explicit long-range electrostatics. PET-MAD's energies favour large dipoles more than r²SCAN's do, so it probably exaggerates differences between layers. The slab's free faces can set its gap. The melt's height is fixed by an assumed volume for each oxide, which the added thickness mostly repeats.", "note": "This is one small glass. Its step scatters from glass to glass by 0.6 to 1.2 V, depending on the layer, so only the mean of many is a prediction. A state's shares are as the DFT code divides it among the atoms, and another division would give other shares.", "zero_of_the_shifts": "The blank only adds HfO₂ to HfO₂, which should shift nothing, yet its vacuum step lies 0.41 ± 0.05 V from that of the stack with no layer, for an unknown cause. So the zero of these shifts is unsure by about that much, and those from the blank were mostly more negative than the measured ones.", "threshold_shift_of_all_cells_V": {"mean": 0.295, "standard_error": 0.088, "cells": 125, "mean_from_the_stack_with_no_layer": 0.718}, "r2SCAN": {"vacuum_step_hafnia_less_silica_eV": -2.585, "slab_gap_eV": 3.157, "highest_filled_state_shares": {"O": 0.95, "Si": 0.04, "Hf": 0.0, "Al": 0.02}, "lowest_empty_state_shares": {"O": 0.37, "Si": 0.0, "Hf": 0.62, "Al": 0.01}, "threshold_shift_V": 0.929, "largest_force_left_eV_per_angstrom": 0.044, "dopants": {"Al": {"effective_coordination_number": 3.95, "oxygen_bond_angstrom": 1.776, "share_of_its_oxygens_on_Si": 0.22, "share_of_its_oxygens_on_Hf": 0.62}}, "Si_O_Si_bridges": 44, "oxygens_on_one_Si": 8, "O_O_bonds": 0}, "structure_from_the_learned_potentials": {"cell_angstrom": [10.5, 10.5, 30.0], "elements": "O Si O O Si O O O O O O O Si Si O O Si Si O O Si O O O O O O Si Si O Si Si O Si Si Si O Si O O O Si Si O O O O O Si Si O O Si Si O O O O O O Si O O O O Si O O O O Si O O O O Hf O O Hf O O O O O O O Hf O O O O O O Hf O O O O Hf O O O Hf Hf O O Hf Hf O O O O O O O O Hf O Hf O Hf Hf O Hf O Hf O Hf O Hf Hf O Hf O O Hf O Hf Hf O O Hf O Hf O Al Al O O Al O Al O O O O Al O Al O Al O O Al Al Al Al O O O O Al O O", "tags": "111010100010011100000100100111111011000101011111000100100001010010110010122222112211112221212122112212111122211111121222122221212111212122211211111111111111111111111111111111", "positions_angstrom": [[4.359, 3.655, 10.747], [2.673, 6.63, 11.436], [0.249, 1.742, 11.595], [10.174, 3.996, 5.496], [7.592, 1.858, 11.857], [6.128, 1.006, 5.974], [5.19, 1.306, 9.948], [4.032, 7.667, 8.598], [0.287, 7.834, 7.812], [8.171, 8.088, 8.162], [6.047, 1.649, 12.358], [9.475, 1.37, 5.888], [5.433, 10.312, 6.869], [3.152, 4.098, 9.806], [9.919, 8.673, 10.112], [0.093, 9.667, 12.442], [9.619, 8.668, 8.562], [2.504, 10.096, 7.13], [2.319, 4.42, 5.875], [2.261, 8.677, 6.328], [0.765, 8.012, 6.268], [6.971, 7.091, 10.254], [1.303, 0.606, 6.757], [10.314, 9.224, 5.657], [8.39, 8.362, 12.173], [5.412, 8.695, 6.551], [7.575, 3.194, 5.798], [0.508, 5.734, 12.947], [4.51, 8.593, 12.092], [5.546, 4.075, 13.512], [7.133, 7.423, 11.847], [10.224, 0.741, 12.777], [10.098, 3.983, 10.063], [4.936, 7.294, 7.294], [7.057, 4.496, 13.124], [0.624, 3.224, 11.06], [6.409, 2.52, 8.101], [6.594, 1.3, 9.162], [6.242, 6.45, 7.741], [1.978, 2.988, 10.165], [8.523, 5.543, 8.72], [9.909, 8.388, 11.69], [10.264, 0.127, 6.541], [7.772, 1.45, 10.269], [0.606, 4.214, 12.354], [4.181, 7.013, 11.835], [7.24, 5.986, 12.578], [6.051, 8.449, 12.497], [9.132, 2.937, 6.205], [0.816, 5.0, 6.129], [6.099, 10.469, 8.351], [2.16, 7.94, 10.57], [6.217, 2.586, 6.475], [9.75, 4.507, 8.594], [2.037, 6.289, 12.886], [9.269, 3.171, 7.809], [0.504, 5.069, 7.727], [4.152, 6.164, 6.417], [0.719, 6.55, 5.564], [4.311, 9.339, 10.655], [3.755, 4.588, 6.648], [2.508, 5.475, 10.344], [2.544, 9.824, 8.722], [3.454, 4.271, 8.211], [10.362, 6.846, 11.928], [7.463, 6.754, 8.733], [7.827, 3.457, 12.126], [8.598, 0.962, 12.75], [3.888, 0.28, 6.728], [4.923, 3.544, 6.149], [3.256, 8.69, 9.609], [9.679, 10.195, 8.004], [3.927, 0.625, 20.747], [2.775, 2.435, 22.484], [0.049, 2.427, 22.678], [4.179, 7.676, 22.974], [2.807, 0.678, 24.435], [8.059, 0.678, 24.435], [2.763, 2.473, 20.36], [5.006, 1.173, 17.555], [0.043, 5.923, 22.683], [8.053, 4.177, 24.449], [1.494, 4.093, 20.201], [5.956, 2.369, 20.085], [1.903, 9.556, 15.72], [4.006, 4.259, 20.866], [9.426, 4.174, 22.974], [2.803, 4.175, 24.444], [0.368, 0.672, 24.493], [1.662, 6.258, 18.434], [2.766, 5.921, 22.486], [9.256, 4.131, 20.949], [8.016, 5.921, 22.488], [8.183, 5.897, 20.281], [8.026, 2.437, 22.488], [0.05, 9.421, 22.675], [6.259, 9.13, 20.0], [3.929, 7.688, 20.698], [1.517, 2.426, 24.066], [8.056, 7.674, 24.439], [1.427, 7.735, 20.496], [5.614, 7.681, 24.504], [5.316, 7.675, 19.038], [3.948, 2.733, 16.653], [1.547, 0.84, 19.8], [9.813, 2.475, 19.058], [4.179, 4.178, 22.973], [6.768, 2.429, 24.071], [5.295, 9.426, 22.682], [9.955, 9.6, 19.178], [9.228, 0.718, 20.933], [8.254, 7.582, 18.886], [9.281, 7.638, 20.922], [3.68, 2.984, 18.71], [7.549, 0.629, 19.177], [0.364, 7.675, 24.498], [5.475, 4.203, 19.174], [5.619, 0.678, 24.496], [9.431, 7.672, 22.971], [5.612, 4.177, 24.502], [8.273, 9.447, 20.302], [4.185, 0.679, 22.97], [2.804, 7.674, 24.441], [6.763, 5.926, 24.074], [5.3, 2.43, 22.681], [8.021, 2.362, 20.277], [5.292, 5.929, 22.687], [2.558, 9.438, 20.2], [2.773, 9.425, 22.485], [2.648, 5.96, 20.308], [0.062, 7.581, 18.952], [1.607, 8.967, 18.135], [1.516, 9.422, 24.066], [5.704, 4.145, 17.085], [8.025, 9.425, 22.486], [5.497, 0.542, 19.238], [0.362, 4.173, 24.5], [9.436, 0.674, 22.968], [6.766, 9.426, 24.068], [3.016, 4.465, 16.371], [9.79, 8.183, 16.874], [1.512, 5.921, 24.07], [6.211, 6.124, 19.955], [3.246, 0.259, 14.554], [8.208, 5.817, 16.519], [4.423, 1.979, 11.239], [6.605, 5.142, 15.877], [9.83, 5.64, 19.037], [3.646, 9.374, 13.193], [3.1, 9.064, 17.014], [3.576, 1.711, 12.796], [10.441, 0.815, 18.941], [5.787, 6.464, 15.139], [4.415, 9.505, 15.772], [3.994, 9.384, 18.661], [0.374, 1.069, 14.217], [5.173, 7.871, 15.858], [10.168, 3.381, 16.016], [0.518, 1.903, 15.794], [7.731, 4.348, 14.642], [9.338, 4.76, 15.437], [3.694, 7.386, 16.815], [0.044, 0.682, 17.109], [5.025, 2.444, 13.571], [8.142, 7.466, 17.137], [2.973, 5.859, 17.322], [10.374, 4.058, 19.548], [4.082, 5.815, 18.781], [6.383, 7.992, 17.206], [4.74, 1.687, 15.068], [10.287, 5.734, 14.364], [0.47, 9.507, 16.754], [2.319, 1.738, 15.922], [7.503, 4.137, 19.3]]}, "structure_after_r2SCAN": {"cell_angstrom": [10.5, 10.5, 30.0], "elements": "O Si O O Si O O O O O O O Si Si O O Si Si O O Si O O O O O O Si Si O Si Si O Si Si Si O Si O O O Si Si O O O O O Si Si O O Si Si O O O O O O Si O O O O Si O O O O Si O O O O Hf O O Hf O O O O O O O Hf O O O O O O Hf O O O O Hf O O O Hf Hf O O Hf Hf O O O O O O O O Hf O Hf O Hf Hf O Hf O Hf O Hf O Hf Hf O Hf O O Hf O Hf Hf O O Hf O Hf O Al Al O O Al O Al O O O O Al O Al O Al O O Al Al Al Al O O O O Al O O", "tags": "111010100010011100000100100111111011000101011111000100100001010010110010122222112211112221212122112212111122211111121222122221212111212122211211111111111111111111111111111111", "positions_angstrom": [[4.5, 3.766, 10.722], [2.826, 6.702, 11.455], [0.367, 1.828, 11.624], [10.174, 3.996, 5.496], [7.731, 1.912, 11.811], [6.128, 1.006, 5.974], [5.213, 1.314, 9.985], [4.032, 7.667, 8.598], [0.287, 7.834, 7.812], [8.171, 8.088, 8.162], [6.192, 1.758, 12.329], [9.475, 1.37, 5.888], [5.433, 10.312, 6.869], [3.248, 4.178, 9.814], [9.958, 8.707, 10.108], [0.223, 9.75, 12.416], [9.619, 8.668, 8.562], [2.504, 10.096, 7.13], [2.319, 4.42, 5.875], [2.261, 8.677, 6.328], [0.765, 8.012, 6.268], [7.036, 7.129, 10.268], [1.303, 0.606, 6.757], [10.314, 9.224, 5.657], [8.542, 8.393, 12.217], [5.412, 8.695, 6.551], [7.575, 3.194, 5.798], [0.681, 5.83, 12.943], [4.668, 8.677, 12.034], [5.799, 4.182, 13.553], [7.277, 7.482, 11.84], [10.348, 0.81, 12.782], [10.164, 4.001, 10.058], [4.936, 7.294, 7.294], [7.304, 4.562, 13.111], [0.711, 3.309, 11.072], [6.409, 2.52, 8.101], [6.594, 1.3, 9.162], [6.242, 6.45, 7.741], [2.097, 3.078, 10.241], [8.523, 5.543, 8.72], [10.045, 8.459, 11.681], [10.264, 0.127, 6.541], [7.818, 1.468, 10.232], [0.696, 4.311, 12.355], [4.334, 7.091, 11.847], [7.447, 6.05, 12.567], [6.202, 8.531, 12.47], [9.132, 2.937, 6.205], [0.816, 5.0, 6.129], [6.099, 10.469, 8.351], [2.27, 8.021, 10.642], [6.217, 2.586, 6.475], [9.75, 4.507, 8.594], [2.226, 6.321, 12.909], [9.269, 3.171, 7.809], [0.504, 5.069, 7.727], [4.152, 6.164, 6.417], [0.719, 6.55, 5.564], [4.443, 9.363, 10.583], [3.755, 4.588, 6.648], [2.642, 5.57, 10.346], [2.544, 9.824, 8.722], [3.454, 4.271, 8.211], [10.556, 6.941, 11.925], [7.463, 6.754, 8.733], [8.019, 3.505, 12.095], [8.719, 1.013, 12.727], [3.888, 0.28, 6.728], [4.923, 3.544, 6.149], [3.318, 8.73, 9.601], [9.679, 10.195, 8.004], [4.317, 0.79, 20.714], [3.17, 2.606, 22.438], [0.445, 2.598, 22.632], [4.575, 7.847, 22.928], [3.203, 0.849, 24.389], [8.454, 0.849, 24.389], [3.13, 2.63, 20.319], [5.342, 1.339, 17.535], [0.438, 6.094, 22.637], [8.448, 4.348, 24.404], [1.867, 4.255, 20.181], [6.333, 2.52, 20.044], [2.245, 9.699, 15.708], [4.396, 4.409, 20.829], [9.822, 4.344, 22.928], [3.199, 4.346, 24.398], [0.764, 0.843, 24.448], [2.056, 6.426, 18.412], [3.162, 6.092, 22.441], [9.644, 4.304, 20.904], [8.412, 6.092, 22.442], [8.553, 6.062, 20.224], [8.421, 2.608, 22.442], [0.445, 9.592, 22.629], [6.644, 9.259, 19.919], [4.32, 7.848, 20.646], [1.912, 2.597, 24.02], [8.451, 7.845, 24.393], [1.813, 7.898, 20.479], [6.01, 7.852, 24.458], [5.66, 7.821, 18.951], [4.242, 2.869, 16.61], [1.923, 0.989, 19.783], [10.198, 2.637, 19.032], [4.575, 4.348, 22.928], [7.163, 2.6, 24.025], [5.691, 9.597, 22.636], [10.324, 9.749, 19.141], [9.631, 0.88, 20.879], [8.642, 7.728, 18.842], [9.667, 7.8, 20.881], [4.011, 3.145, 18.666], [7.929, 0.789, 19.153], [0.76, 7.846, 24.453], [5.846, 4.345, 19.118], [6.014, 0.848, 24.45], [9.826, 7.843, 22.925], [6.008, 4.348, 24.457], [8.639, 9.598, 20.25], [4.58, 0.85, 22.924], [3.199, 7.845, 24.395], [7.158, 6.097, 24.028], [5.696, 2.601, 22.635], [8.397, 2.526, 20.233], [5.688, 6.1, 22.642], [2.94, 9.592, 20.159], [3.169, 9.596, 22.44], [3.03, 6.115, 20.269], [0.44, 7.734, 18.921], [1.983, 9.122, 18.111], [1.911, 9.593, 24.02], [6.041, 4.275, 17.056], [8.421, 9.596, 22.441], [5.873, 0.694, 19.194], [0.757, 4.344, 24.454], [9.832, 0.844, 22.923], [7.161, 9.597, 24.022], [3.373, 4.627, 16.34], [10.17, 8.31, 16.85], [1.907, 6.092, 24.024], [6.593, 6.286, 19.863], [3.55, 0.382, 14.51], [8.507, 5.935, 16.502], [4.529, 2.11, 11.246], [6.91, 5.275, 15.839], [10.214, 5.794, 18.993], [3.837, 9.512, 13.129], [3.466, 9.224, 16.983], [3.757, 1.866, 12.838], [10.802, 0.968, 18.942], [6.09, 6.597, 15.123], [4.757, 9.633, 15.708], [4.363, 9.563, 18.626], [0.493, 1.132, 14.233], [5.551, 8.035, 15.82], [10.459, 3.498, 16.007], [0.788, 2.016, 15.754], [8.016, 4.443, 14.618], [9.606, 4.86, 15.432], [4.13, 7.558, 16.888], [0.398, 0.824, 17.114], [5.245, 2.575, 13.559], [8.519, 7.598, 17.09], [3.358, 6.014, 17.295], [10.757, 4.22, 19.502], [4.451, 5.937, 18.754], [6.78, 8.17, 17.153], [5.042, 1.795, 15.052], [10.502, 5.879, 14.378], [0.821, 9.656, 16.74], [2.597, 1.895, 15.862], [7.876, 4.29, 19.269]]}, "run_times": ["melt and quench of 2 cells with the learned potential PET-MAD, 64 runs (174 atoms): 3,056 to 6,190 s each on 4 vCPUs (AMD EPYC).", "r²SCAN relaxation, 128 runs (174 atoms): 103 to 1,002 s each on 16 vCPUs (AMD EPYC, Intel Xeon).", "HSE06 single point, 4 runs (174 atoms): 357 to 930 s each on 16 vCPUs (AMD EPYC, Intel Xeon)."]}